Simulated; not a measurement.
{"formula": "RbSrSbS4", "space_group": "P2_1/m", "property": "Mössbauer parameters", "of": {"nucleus": "121Sb"}, "method": {"name": "r²SCAN+rVV10", "program": "dft", "known_error": "In our tests its isomer shifts missed 16 measured ones by 0.5 mm/s on average, and its quadrupole couplings missed 83 measured ones of various elements, three of them Sb's, by 10% in the median."}, "notes": ["The parameters are for atoms at rest. Velocities are for the γ ray of 37.13 keV. The coupling is eQVzz, for the ground level's tabulated quadrupole moment Q of −543 mb (Stone, IAEA, INDC(NDS)-0833, 2021).", "The isomer shift is against InSb, from the density at the nucleus by a straight line that is fitted to the measured shifts of 16 sites. In our tests that line put InSb itself at +0.47 mm/s, and not at zero. How well it ranks similar crystals hasn't been tested.", "Spin–orbit coupling is left out, which can move the gradients at and beside Sb. In our tests it moved some heavy elements' by next to nothing, and Bi's in Bi₂Se₃ by over half.", "The remaining notes are on the crystal's structure and ground state.", "The gap in r²SCAN+rVV10 is typically 20 to 30% too narrow, by our tests."], "values": {"sites": {"Sb": {"isomer_shift_mm_per_s": 3.01, "quadrupole_coupling_mm_per_s": 1.06, "Vzz_1e21_V_per_m2": -2.41, "asymmetry": 0.38, "Vzz_axis": "at 31° to its shortest bond (to S)"}}}, "structure": {"cell": {"a": 7.032, "b": 6.941, "c": 8.934, "beta": 107.42}, "sites": [["Rb", "2e", 0.2338, 0.25, 0.4369], ["Sr", "2e", 0.266, 0.25, 0.9433], ["Sb", "2e", 0.7171, 0.25, 0.8154], ["S", "2e", 0.9155, 0.25, 0.0769], ["S", "2e", 0.9131, 0.25, 0.6474], ["S", "4f", 0.5021, 0.0111, 0.2263]], "relaxed_in": "r²SCAN+rVV10", "starting_structure": "a calculated one from the Alexandria database"}, "ground_state": {"method": "r²SCAN+rVV10", "program": "dft", "energy_above_hull_meV_per_atom": 14, "magnetic_order": "none"}, "notes_on_the_results": {"notes": ["By Löwdin's projections, Sb's valence shell holds 1.29 s and 2.51 p electrons, of which the p orbital along the axis of Vzz holds 0.84 electrons, and the two across it 0.84 each on average. These counts move charge from anions to cations, so they compare only between sites with like neighbours, and to about 0.03 electron. In our tests an imbalance of under 0.2 electron followed the gradient poorly. In a few test crystals an s electron was worth about −19 mm/s of shift, and a p electron +1."]}, "run_times": {"this_property": ["r²SCAN+rVV10 single point with electric field gradients (14 atoms, 96 k-points): 12 s on 16 vCPUs (Intel Xeon).", "r²SCAN+rVV10 single point (14 atoms, 96 k-points): 23 s on 16 vCPUs (Intel Xeon).", "Together these used 9.3 vCPU-minutes."]}}